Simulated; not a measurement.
{"formula": "Rb2Au3", "space_group": "Immm", "property": "phonon-limited electrical resistivity", "method": {"name": "Harmonic phonons and their coupling to the electrons by linear response in r²SCAN, without spin–orbit coupling, and then the Boltzmann equation, whose result our own script scales to the converged plasma energy", "program": "dft", "known_error": "In our tests it gave 0.35 to 1.6 times the measured resistivities of 37 compounds, and typically 0.85 times."}, "notes": ["The mesh of phonons stands for a supercell 11 Å wide. The electrons' smearing of 0.4 eV, with which the phonons were calculated, can hide a weak charge-density wave. For the sums over the Fermi surface, the phonons and their coupling were interpolated onto a much denser mesh.", "The resistivity that is given without an axis is the inverse of the conductivity's mean over directions, the mean free path is a mean too, and the plasma energy a root mean square.", "Spin–orbit coupling is left out, which may matter with Au.", "In our tests on 20 superconductors, λ in r²SCAN was typically 1.5 times the value inferred from experiment."], "caution": "Some of these results are doubtful; see the notes after them.", "values": {"resistivity_300K_microohm_cm": 18, "resistivity_by_axis_300K_microohm_cm": {"a": 16, "b": 11, "c": 72}, "resistivity_rise_300K_percent_per_K": 0.34, "resistivity_77K_microohm_cm": 4.3, "resistivity_of_8nm_wire_along_best_of_three_axes_300K_microohm_cm": 21, "current_weighted_mean_free_path_300K_nm": 16, "drude_lifetime_300K_fs": 17, "electronic_thermal_conductivity_by_wiedemann_franz_300K_W_per_m_K": 40, "plasma_energy_eV": 4.0, "plasma_energy_by_axis_eV": {"a": 4.5, "b": 4.8, "c": 2.1}, "root_mean_square_fermi_speed_1e6_m_per_s": 0.97, "states_of_both_spins_at_fermi_level_per_eV_per_atom": 0.19, "electron_phonon_coupling_lambda": 0.27, "transport_electron_phonon_coupling": 0.26, "phonon_energy_below_which_half_of_the_transport_coupling_lies_meV": 6.6, "phonon_energy_below_which_half_of_the_resistivity_at_77K_lies_meV": 6.5}, "structure": {"cell": {"a": 4.98, "b": 5.512, "c": 10.625}, "sites": [["Rb", "4i", 0, 0, 0.3036], ["Au", "2b", 0, 0.5, 0.5], ["Au", "4g", 0, 0.2527, 0]], "relaxed_in": "r²SCAN", "starting_structure": "a measured one from the Crystallography Open Database"}, "ground_state": {"method": "r²SCAN", "program": "dft", "energy_above_hull_meV_per_atom": 0, "magnetic_order": "none"}, "notes_on_the_results": {"notes": ["In μΩ cm, the resistivity is 1207 times the transport coupling, λ_tr, over the square of the plasma energy in eV, times 0.99 for how fully 300 K excites the phonons, and times 0.94 for the rest: the current favours the states that scatter least, and the bands change within kT of the Fermi level. The rise with temperature and the value at 77 K are by Ziman's formula, which at 77 K lay 10 to 80% above the full Boltzmann equation in our tests.", "The wire is a square one along b, the best of three directions at right angles, whose walls scatter every electron diffusely. Wires in other directions may differ: in our two tests on cubic metals, they gave up to 7% more in NiAl, and about twice as much in ReO₃.", "The mean free path isn't scaled to the converged plasma energy, and its convergence with the mesh for the Fermi surface wasn't checked. With an eighth of the points on the mesh for the Fermi surface, the resistivity comes out 3% lower, and changes by up to 5% along single directions, and the wire's differs by 4%. The full mesh's density of states is within 3% of the converged one. The phonons' own mesh wasn't refined. At q = (0.5, 0, 0.5) and q = (0.5, 0.5, 0) in the reciprocal axes of the cell that is given, where a distortion would double the primitive cell, the phonons are merely interpolated, so an instability there could be missed."]}, "run_times": {"this_property": ["r²SCAN single point, 2 runs (5 atoms): 3 s (72 k-points) and 13 s (600 k-points) on 4 vCPUs.", "r²SCAN relaxation (5 atoms, 256 k-points, 5 steps): 9 s on 4 vCPUs (AMD EPYC).", "r²SCAN relaxation (5 atoms, 600 k-points, 5 steps): 8 s on 16 vCPUs (AMD EPYC).", "r²SCAN DFPT electron–phonon coupling with its ground state, Boltzmann resistivity and Eliashberg equations (5 atoms, 324 k-points, 12-point q-mesh, 6,144-point fine k- and q-mesh): 20 min on 60 vCPUs (Intel Xeon).", "Together these used 20 vCPU-hours."]}}